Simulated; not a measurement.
{"formula": "SrZnSn(PO4)2", "space_group": "P-1", "property": "electric field gradients and quadrupole couplings", "method": {"name": "r²SCAN", "program": "dft", "known_error": "In our tests on 74 crystals, 83 quadrupole couplings of various elements lay typically 10% from the measured ones, and within 25% four times in five, though small ones can be far off."}, "notes": ["The gradients are for atoms at rest. Vzz is the tensor's principal value of largest size. A coupling is the size of eQVzz/h, for the isotope's tabulated quadrupole moment Q (Stone, IAEA, INDC(NDS)-0833, 2021). A site's number counts its element's sites in the structure's order.", "Spin–orbit coupling is left out, which can move the gradients at and beside Sn. In our tests it moved some heavy elements' by next to nothing, and Bi's in Bi₂Se₃ by over half.", "The remaining notes are on the crystal's structure and ground state.", "The gap in r²SCAN is typically 20 to 30% too narrow, by our tests."], "caution": "Some of these results are doubtful; see the notes after them.", "values": {"sites": {"Sr": {"Vzz_1e21_V_per_m2": 8.02, "asymmetry": 0.8, "isotope": "87Sr", "quadrupole_coupling_size_MHz": 59.2, "highest_NQR_line_MHz": 9.33}, "Zn": {"Vzz_1e21_V_per_m2": 6.43, "asymmetry": 0.47, "Vzz_axis": "at 73° to its shortest bond (to O)", "isotope": "67Zn", "quadrupole_coupling_size_MHz": 19.0, "highest_NQR_line_MHz": 5.47}, "Sn": {"Vzz_1e21_V_per_m2": -24.9, "asymmetry": 0.15}, "P1": {"Vzz_1e21_V_per_m2": -2.46, "asymmetry": 0.48}, "P2": {"Vzz_1e21_V_per_m2": 3.37, "asymmetry": 0.79}, "O1": {"Vzz_1e21_V_per_m2": 8.54, "asymmetry": 0.71, "isotope": "17O", "quadrupole_coupling_size_MHz": 5.29, "highest_NQR_line_MHz": 1.47}, "O2": {"Vzz_1e21_V_per_m2": 9.53, "asymmetry": 0.34, "isotope": "17O", "quadrupole_coupling_size_MHz": 5.9, "highest_NQR_line_MHz": 1.73}, "O3": {"Vzz_1e21_V_per_m2": 7.9, "asymmetry": 0.12, "isotope": "17O", "quadrupole_coupling_size_MHz": 4.89, "highest_NQR_line_MHz": 1.46}, "O4": {"Vzz_1e21_V_per_m2": 7.59, "asymmetry": 0.19, "isotope": "17O", "quadrupole_coupling_size_MHz": 4.7, "highest_NQR_line_MHz": 1.4}, "O5": {"Vzz_1e21_V_per_m2": 8.9, "asymmetry": 0.42, "isotope": "17O", "quadrupole_coupling_size_MHz": 5.51, "highest_NQR_line_MHz": 1.6}, "O6": {"Vzz_1e21_V_per_m2": 8.04, "asymmetry": 0.62, "isotope": "17O", "quadrupole_coupling_size_MHz": 4.98, "highest_NQR_line_MHz": 1.4}, "O7": {"Vzz_1e21_V_per_m2": 10.0, "asymmetry": 0.49, "isotope": "17O", "quadrupole_coupling_size_MHz": 6.22, "highest_NQR_line_MHz": 1.79}, "O8": {"Vzz_1e21_V_per_m2": 8.79, "asymmetry": 0.8, "isotope": "17O", "quadrupole_coupling_size_MHz": 5.44, "highest_NQR_line_MHz": 1.49}}}, "structure": {"cell": {"a": 5.343, "b": 8.291, "c": 9.474, "alpha": 109.89, "beta": 106.34, "gamma": 93.36}, "sites": [["Sr", "2i", 0.1144, 0.2622, 0.5089], ["Zn", "2i", 0.399, 0.6959, 0.8895], ["Sn", "2i", 0.0083, 0.8383, 0.1144], ["P", "2i", 0.1807, 0.5184, 0.245], ["P", "2i", 0.4513, 0.9776, 0.7365], ["O", "2i", 0.0516, 0.6052, 0.9014], ["O", "2i", 0.1328, 0.7083, 0.2697], ["O", "2i", 0.1704, 0.4918, 0.3937], ["O", "2i", 0.2441, 0.0419, 0.6331], ["O", "2i", 0.3048, 0.8215, 0.7501], ["O", "2i", 0.3061, 0.0676, 0.3169], ["O", "2i", 0.4473, 0.4982, 0.2125], ["O", "2i", 0.4055, 0.8735, 0.0958]], "relaxed_in": "r²SCAN", "starting_structure": "a calculated one from the Alexandria database"}, "ground_state": {"method": "r²SCAN", "program": "dft", "energy_above_hull_meV_per_atom": 38, "magnetic_order": "none"}, "notes_on_the_results": {"notes": ["Where the asymmetry is near 1, Vzz's sign and axis say little."]}, "run_times": {"this_property": ["r²SCAN single point with electric field gradients (26 atoms, 112 k-points): 15 s on 16 vCPUs (AMD EPYC)."]}}